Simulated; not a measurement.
{"series": "Ru adatoms on Ta(110), with a solute in a quarter of its top layer", "what_changes": "the solute", "about": "These values are gathered from the members' own records, and the series may have further members that aren't given here. A pair of members is compared in the methods that have both. The methods disagree on it if two put it in opposite orders, each by more than any stated margin, and it's otherwise too close to tell if one is within that margin. Signs are counted likewise. A percentage is null where the mean size is within the margin. Agreement between methods doesn't show that they're right.", "quantities": [{"quantity": "barrier for hopping, in the easiest direction, in eV", "methods_and_checks": [{"for": ["none"], "about": "Plane-wave PAW in the DFT code. Sites and paths were searched on a learned potential that was corrected to each member's first method, and were converged in every semilocal one, while any hybrid's values are single points. A barrier for hopping is the highest saddle on the lowest route that was found from the adatom's lowest site to a copy of it, less that site's energy. On flat faces, mostly of metals, r²SCAN+rVV10's barriers have a median error of 26% against 87 measurements, which misses our mark of 20%."}, {"for": ["Mg", "Al", "Ti", "Cr", "Mn", "Ni", "Cu", "Zn", "Ga", "Ge", "Zr", "Mo", "Ru", "Pd", "Ag", "In", "Sn", "Sb", "W", "Ir", "Pt", "Au", "Pb"], "about": "Plane-wave PAW in the DFT code. Sites and paths were searched on a learned potential that was corrected to each member's first method, and were converged in every semilocal one, while any hybrid's values are single points. A barrier for hopping is the highest saddle on the lowest route that was found from the adatom's lowest site to a copy of it, less that site's energy. On flat faces, mostly of metals, r²SCAN+rVV10's barriers have a median error of 26% against 87 measurements, which misses our mark of 20%. No strained, capped, alloyed or partly covered metal was among them."}], "members": [{"member": "none", "r²SCAN+rVV10": 0.676, "PBEsol": 0.67, "RPBE": 0.649}, {"member": "Mg", "note": "Its own record lists a doubt, and the adatom is only metastable on the surface. A rearranged structure has an adsorption energy of -8.39 eV in r²SCAN+rVV10.", "RPBE": 1.832}, {"member": "Al", "r²SCAN+rVV10": 1.165, "PBEsol": 1.14, "RPBE": 1.042}, {"member": "Ti", "note": "Its own record lists a doubt.", "PBEsol": 0.741, "r²SCAN+rVV10": 0.792, "RPBE": 0.688}, {"member": "Cr", "note": "Its own record lists a doubt.", "PBEsol": 1.312, "r²SCAN+rVV10": 0.997, "RPBE": 1.053}, {"member": "Mn", "note": "Its own record lists a doubt. In PBEsol its slab has a lower, reconstructed top layer, from which any adsorption energy counts.", "PBEsol": 1.199, "r²SCAN+rVV10": 0.872, "RPBE": 0.732}, {"member": "Ni", "note": "Its own record lists a doubt.", "PBEsol": 1.16, "r²SCAN+rVV10": 1.168, "RPBE": 0.947}, {"member": "Cu", "r²SCAN+rVV10": 1.094, "PBEsol": 1.078, "RPBE": 0.939}, {"member": "Zn", "r²SCAN+rVV10": 1.204, "PBEsol": 1.169, "RPBE": 1.104}, {"member": "Ga", "r²SCAN+rVV10": 1.258, "PBEsol": 1.221, "RPBE": 1.117}, {"member": "Ge", "note": "Its own record lists a doubt, and the adatom is only metastable on the surface. In r²SCAN+rVV10 its slab has a lower, reconstructed top layer, from which any adsorption energy counts.", "r²SCAN+rVV10": 1.206, "PBEsol": 1.225, "RPBE": 1.033}, {"member": "Zr", "note": "Its own record lists a doubt.", "r²SCAN+rVV10": 1.389, "PBEsol": 1.341, "RPBE": 1.278}, {"member": "Mo", "note": "Its own record lists a doubt.", "r²SCAN+rVV10": 0.825, "PBEsol": 0.854, "RPBE": 0.777}, {"member": "Ru", "r²SCAN+rVV10": 0.794, "PBEsol": 0.82, "RPBE": 0.745}, {"member": "Pd", "r²SCAN+rVV10": 1.111, "PBEsol": 1.09, "RPBE": 1.123}, {"member": "Ag", "r²SCAN+rVV10": 1.517, "PBEsol": 1.492, "RPBE": 1.516}, {"member": "In", "r²SCAN+rVV10": 1.892, "PBEsol": 1.861, "RPBE": 1.678}, {"member": "Sn", "note": "Its own record lists a doubt.", "r²SCAN+rVV10": 1.543, "PBEsol": 1.591, "RPBE": 1.388}, {"member": "Sb", "note": "Its own record lists a doubt, and the adatom is only metastable on the surface. A rearranged structure has an adsorption energy of -7.04 eV in r²SCAN+rVV10. In r²SCAN+rVV10 and RPBE its slab has a lower, reconstructed top layer, from which any adsorption energy counts.", "r²SCAN+rVV10": 1.086, "PBEsol": 1.098, "RPBE": 1.012}, {"member": "W", "r²SCAN+rVV10": 1.038, "PBEsol": 1.03, "RPBE": 0.971}, {"member": "Ir", "r²SCAN+rVV10": 0.888, "PBEsol": 0.911, "RPBE": 0.766}, {"member": "Pt", "r²SCAN+rVV10": 1.121, "PBEsol": 1.071, "RPBE": 0.996}, {"member": "Au", "r²SCAN+rVV10": 1.348, "PBEsol": 1.278, "RPBE": 1.221}, {"member": "Pb", "note": "Its own record lists a doubt.", "r²SCAN+rVV10": 1.549, "PBEsol": 1.666, "RPBE": 1.469}], "agreement": {"margin": 0.02, "all methods": {"on_each_member's_sign": {"agree": 23, "disagree": 0}, "on_each_pair's_order": {"agree": 204, "disagree": 32, "too_close_to_tell": 17}}, "r²SCAN+rVV10 against RPBE": {"on_each_member's_sign": {"agree": 23, "disagree": 0}, "on_each_pair's_order": {"agree": 220, "disagree": 15, "too_close_to_tell": 18}, "mean_difference": 0.0995, "mean_absolute_difference_as_percent_of_the_mean_size": 10.0, "mean_absolute_difference_in_changes_between_members_as_percent_of_their_mean_size": 25.0}, "PBEsol against RPBE": {"on_each_member's_sign": {"agree": 23, "disagree": 0}, "on_each_pair's_order": {"agree": 211, "disagree": 24, "too_close_to_tell": 18}, "mean_difference": 0.121, "mean_absolute_difference_as_percent_of_the_mean_size": 11.9, "mean_absolute_difference_in_changes_between_members_as_percent_of_their_mean_size": 35.8}}}, {"quantity": "adsorption energy, in eV", "methods_and_checks": ["Plane-wave PAW in the DFT code. Sites and paths were searched on a learned potential that was corrected to each member's first method, and were converged in every semilocal one, while any hybrid's values are single points. An adsorption energy is from the clean slab and the free atom, and is negative where the atom binds. Against 26 measured adsorption energies of metal atoms, nearly all on metals, r²SCAN+rVV10's median error is 26% (0.53 eV; always guessing the measured median gives 15%), and it binds too strongly in 21. That misses our mark of 10%."], "members": [{"member": "none", "r²SCAN+rVV10": -6.925, "PBEsol": -7.766, "RPBE": -6.422}, {"member": "Mg", "note": "Its own record lists a doubt, and the adatom is only metastable on the surface. A rearranged structure has an adsorption energy of -8.39 eV in r²SCAN+rVV10.", "r²SCAN+rVV10": -6.945, "PBEsol": -7.817, "RPBE": -6.462}, {"member": "Al", "r²SCAN+rVV10": -6.735, "PBEsol": -7.593, "RPBE": -6.262}, {"member": "Si", "note": "Its own record lists a doubt, and the adatom is only metastable on the surface.", "r²SCAN+rVV10": -7.004, "PBEsol": -7.929, "RPBE": -6.487}, {"member": "Ti", "note": "Its own record lists a doubt.", "PBEsol": -7.83, "r²SCAN+rVV10": -6.933, "RPBE": -6.48}, {"member": "Cr", "note": "Its own record lists a doubt.", "PBEsol": -7.943, "r²SCAN+rVV10": -6.693, "RPBE": -6.446}, {"member": "Mn", "note": "Its own record lists a doubt. In PBEsol its slab has a lower, reconstructed top layer, from which any adsorption energy counts.", "PBEsol": -7.774, "r²SCAN+rVV10": -6.679, "RPBE": -6.096}, {"member": "Co", "note": "Its own record lists a doubt, and the adatom is only metastable on the surface. A rearranged structure has an adsorption energy of -8.06 eV in PBEsol.", "PBEsol": -7.595, "r²SCAN+rVV10": -6.649, "RPBE": -6.035}, {"member": "Ni", "note": "Its own record lists a doubt.", "PBEsol": -7.482, "r²SCAN+rVV10": -6.619, "RPBE": -6.015}, {"member": "Cu", "r²SCAN+rVV10": -6.551, "PBEsol": -7.396, "RPBE": -6.007}, {"member": "Zn", "r²SCAN+rVV10": -6.662, "PBEsol": -7.494, "RPBE": -6.115}, {"member": "Ga", "r²SCAN+rVV10": -6.701, "PBEsol": -7.553, "RPBE": -6.155}, {"member": "Ge", "note": "Its own record lists a doubt, and the adatom is only metastable on the surface. In r²SCAN+rVV10 its slab has a lower, reconstructed top layer, from which any adsorption energy counts.", "r²SCAN+rVV10": -6.684, "PBEsol": -7.593, "RPBE": -6.192}, {"member": "Zr", "note": "Its own record lists a doubt.", "r²SCAN+rVV10": -7.128, "PBEsol": -7.912, "RPBE": -6.593}, {"member": "Mo", "note": "Its own record lists a doubt.", "r²SCAN+rVV10": -6.755, "PBEsol": -7.637, "RPBE": -6.264}, {"member": "Ru", "r²SCAN+rVV10": -6.321, "PBEsol": -7.213, "RPBE": -5.875}, {"member": "Pd", "r²SCAN+rVV10": -6.269, "PBEsol": -7.15, "RPBE": -5.844}, {"member": "Ag", "r²SCAN+rVV10": -6.447, "PBEsol": -7.307, "RPBE": -6.028}, {"member": "In", "r²SCAN+rVV10": -6.403, "PBEsol": -7.333, "RPBE": -5.98}, {"member": "Sn", "note": "Its own record lists a doubt.", "r²SCAN+rVV10": -6.198, "PBEsol": -7.158, "RPBE": -5.794}, {"member": "Sb", "note": "Its own record lists a doubt, and the adatom is only metastable on the surface. A rearranged structure has an adsorption energy of -7.04 eV in r²SCAN+rVV10. In r²SCAN+rVV10 and RPBE its slab has a lower, reconstructed top layer, from which any adsorption energy counts.", "r²SCAN+rVV10": -6.19, "PBEsol": -7.161, "RPBE": -5.798}, {"member": "W", "r²SCAN+rVV10": -6.988, "PBEsol": -7.839, "RPBE": -6.474}, {"member": "Ir", "r²SCAN+rVV10": -6.302, "PBEsol": -7.189, "RPBE": -5.788}, {"member": "Pt", "r²SCAN+rVV10": -6.341, "PBEsol": -7.197, "RPBE": -5.803}, {"member": "Au", "r²SCAN+rVV10": -6.366, "PBEsol": -7.172, "RPBE": -5.819}, {"member": "Pb", "note": "Its own record lists a doubt.", "r²SCAN+rVV10": -6.141, "PBEsol": -7.105, "RPBE": -5.749}, {"member": "Bi", "note": "Its own record lists a doubt, and the adatom is only metastable on the surface. A rearranged structure has an adsorption energy of -8.05 eV in r²SCAN+rVV10. In r²SCAN+rVV10, PBEsol and RPBE its slab has a lower, reconstructed top layer, from which any adsorption energy counts.", "r²SCAN+rVV10": -6.173, "PBEsol": -7.103, "RPBE": -5.779}], "agreement": {"margin": 0.02, "all methods": {"on_each_member's_sign": {"agree": 27, "disagree": 0}, "on_each_pair's_order": {"agree": 290, "disagree": 20, "too_close_to_tell": 41}}, "PBEsol against r²SCAN+rVV10": {"on_each_member's_sign": {"agree": 27, "disagree": 0}, "on_each_pair's_order": {"agree": 306, "disagree": 14, "too_close_to_tell": 31}, "mean_difference": -0.905, "mean_absolute_difference_as_percent_of_the_mean_size": 13.7, "mean_absolute_difference_in_changes_between_members_as_percent_of_their_mean_size": 26.6}, "RPBE against r²SCAN+rVV10": {"on_each_member's_sign": {"agree": 27, "disagree": 0}, "on_each_pair's_order": {"agree": 311, "disagree": 8, "too_close_to_tell": 32}, "mean_difference": 0.483, "mean_absolute_difference_as_percent_of_the_mean_size": 7.3, "mean_absolute_difference_in_changes_between_members_as_percent_of_their_mean_size": 26.4}}}, {"quantity": "barrier for exchange with a surface atom, in eV", "methods_and_checks": ["Plane-wave PAW in the DFT code. Sites and paths were searched on a learned potential that was corrected to each member's first method, and were converged in every semilocal one, while any hybrid's values are single points. In an exchange the adatom takes a surface atom's place, and that atom becomes the adatom. On flat faces, mostly of metals, r²SCAN+rVV10's barriers have a median error of 26% against 87 measurements, which misses our mark of 20%. No strained, capped, alloyed or partly covered metal was among them."], "members": [{"member": "Mg", "note": "Its own record lists a doubt, and the adatom is only metastable on the surface. A rearranged structure has an adsorption energy of -8.39 eV in r²SCAN+rVV10.", "PBEsol": 0.982, "RPBE": 0.963}, {"member": "Al", "r²SCAN+rVV10": 1.351, "PBEsol": 1.209, "RPBE": 1.251}, {"member": "Cr", "note": "Its own record lists a doubt.", "PBEsol": 0.63, "r²SCAN+rVV10": 1.253, "RPBE": 1.048}, {"member": "Mn", "note": "Its own record lists a doubt. In PBEsol its slab has a lower, reconstructed top layer, from which any adsorption energy counts.", "PBEsol": 0.31, "r²SCAN+rVV10": 0.982, "RPBE": 0.53}, {"member": "Ni", "note": "Its own record lists a doubt.", "PBEsol": 0.168, "r²SCAN+rVV10": 0.172, "RPBE": 0.258}, {"member": "Cu", "r²SCAN+rVV10": 0.593, "PBEsol": 0.596, "RPBE": 0.827}, {"member": "Zn", "r²SCAN+rVV10": 0.974, "PBEsol": 0.867}, {"member": "Ga", "r²SCAN+rVV10": 0.931, "PBEsol": 0.824, "RPBE": 0.805}, {"member": "Ge", "note": "Its own record lists a doubt, and the adatom is only metastable on the surface. In r²SCAN+rVV10 its slab has a lower, reconstructed top layer, from which any adsorption energy counts.", "r²SCAN+rVV10": 0.531, "PBEsol": 0.455, "RPBE": 0.429}, {"member": "Ru", "r²SCAN+rVV10": 0.748, "PBEsol": 0.746, "RPBE": 0.796}, {"member": "Pd", "r²SCAN+rVV10": 0.856, "PBEsol": 0.908, "RPBE": 1.012}, {"member": "Ag", "r²SCAN+rVV10": 1.569, "PBEsol": 1.659, "RPBE": 1.368}, {"member": "In", "r²SCAN+rVV10": 1.553, "PBEsol": 1.475}, {"member": "Sb", "note": "Its own record lists a doubt, and the adatom is only metastable on the surface. A rearranged structure has an adsorption energy of -7.04 eV in r²SCAN+rVV10. In r²SCAN+rVV10 and RPBE its slab has a lower, reconstructed top layer, from which any adsorption energy counts.", "r²SCAN+rVV10": 0.686, "PBEsol": 0.662, "RPBE": 0.583}, {"member": "Ir", "r²SCAN+rVV10": 0.801, "PBEsol": 0.833, "RPBE": 0.713}, {"member": "Pt", "r²SCAN+rVV10": 0.872, "PBEsol": 0.897, "RPBE": 0.813}, {"member": "Au", "r²SCAN+rVV10": 0.837, "PBEsol": 0.837}, {"member": "Pb", "note": "Its own record lists a doubt.", "r²SCAN+rVV10": 0.937, "PBEsol": 0.859, "RPBE": 0.709}], "agreement": {"margin": 0.02, "all methods": {"on_each_member's_sign": {"agree": 18, "disagree": 0}, "on_each_pair's_order": {"agree": 103, "disagree": 35, "too_close_to_tell": 12}}, "r²SCAN+rVV10 against PBEsol": {"on_each_member's_sign": {"agree": 17, "disagree": 0}, "on_each_pair's_order": {"agree": 102, "disagree": 25, "too_close_to_tell": 9}, "mean_difference": 0.101, "mean_absolute_difference_as_percent_of_the_mean_size": 15.2, "mean_absolute_difference_in_changes_between_members_as_percent_of_their_mean_size": 47.8}, "RPBE against PBEsol": {"on_each_member's_sign": {"agree": 15, "disagree": 0}, "on_each_pair's_order": {"agree": 80, "disagree": 18, "too_close_to_tell": 7}, "mean_difference": 0.0245, "mean_absolute_difference_as_percent_of_the_mean_size": 16.6, "mean_absolute_difference_in_changes_between_members_as_percent_of_their_mean_size": 49.6}}}]}